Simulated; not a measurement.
{"formula": "Hf2TiPd", "space_group": "P4/mmm", "property": "orbital make-up of the electronic states", "method": {"name": "r²SCAN, with Löwdin's projections of the states", "program": "our DFT code", "known_error": "In our tests on 61 crystals, our DFT code and VASP agreed within 0.05 eV on a centre and 1 point on a share nine times in ten, but another choice of orbitals often changes a share by 10 to 60% of itself, and typically moves a centre by 0.1 eV, or by 0.3 for an early metal's d and 0.7 for a metal's p."}, "notes": ["Our DFT code projects the states on free atoms' orbitals, made orthogonal by Löwdin's method, and our own script averages over energy, so counts and shares are approximate.", "A shell's centre is the mean energy of the middle 80% of its filled states, over all its element's atoms, and its marks are the means around their 10% and 90% points. Its count includes its share of the bonds, so a formally empty shell has one too.", "Energies are from the Fermi level, and states are counted down to −12 eV, or −17 for Hf 5d and Ti 3d. A shell may have gaps between its marks, so its centre is a mean and needn't be a level. Weight in a distant band can pull a mark far out, and the centre too.", "Densities of states are of both spins, and are converged to about 5%, except beside narrow peaks and in dips. Those at the Fermi level are averaged over about 0.1 eV, so beside a steep edge they take in its tail.", "The rest of the states lies in shells that aren't named, such as most elements' outer s, or in no orbital, as between the atoms. Most metals' empty p shells aren't projected on, so their neighbours' counts and shares take in part of that weight.", "These states are calculated without spin–orbit coupling, which would split Hf 5d.", "The remaining notes are on the crystal's structure and ground state.", "r²SCAN can give a metal moments that are too large, or that the real one lacks, and can choose the wrong order."], "structure": {"cell": {"a": 3.356, "c": 6.698}, "sites": [["Hf", "2g", 0, 0, 0.2552], ["Ti", "1c", 0.5, 0.5, 0], ["Pd", "1d", 0.5, 0.5, 0.5]], "relaxed_in": "r²SCAN", "starting_structure": "a calculated one from the Alexandria database"}, "values": {"filled_shells": {"Hf 5d": {"electrons_per_atom": 3.0, "centre_eV": -1.97, "lower_mark_eV": -4.5, "upper_mark_eV": -0.4}, "Ti 3d": {"electrons_per_atom": 2.9, "centre_eV": -1.19, "lower_mark_eV": -2.7, "upper_mark_eV": -0.4}, "Pd 4d": {"electrons_per_atom": 9.2, "centre_eV": -4.07, "lower_mark_eV": -4.9, "upper_mark_eV": -2.5}}, "states_at_the_fermi_level_per_eV_per_atom": 0.74, "mean_states_per_eV_per_atom_in_ranges_from_the_fermi_level": {"−1.5 to 0 eV": 1.01, "−0.3 to 0 eV": 0.66, "0 to 0.3 eV": 0.94, "0 to 1.5 eV": 0.99}, "shares_at_the_fermi_level_percent": {"Hf 5d": 56, "Ti 3d": 19, "Pd 4d": 8, "the rest": 16}, "states_at_the_fermi_level_per_eV_per_atom_of_its_element": {"Hf 5d": 0.83, "Ti 3d": 0.58, "Pd 4d": 0.23}}, "ground_state": {"method": "r²SCAN", "program": "our DFT code", "energy_above_hull_meV_per_atom": 41, "magnetic_order": "antiferromagnetic"}, "notes_on_the_results": {"notes": ["Within 1.5 eV of the Fermi level the density of states, per eV and atom and averaged over about 0.1 eV, is highest (1.48) at the lower end of that range. Within 1.5 eV of the Fermi level it is lowest (0.63) at −0.25 eV."]}, "run_times": {"this_property": ["Our DFT code, r²SCAN single point with density of states (8 atoms, 384 k-points, 1,960-point k-mesh for the density of states, spin-polarised): 32 s on 16 vCPUs (AMD EPYC)."]}}